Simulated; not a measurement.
{"material": "amorphous Zn₄₆Ga₃₂Sn₂₂ oxide", "family": "amorphous oxide semiconductors", "design": {"base": "Zn", "second": "Sn", "second_percent": 22, "third": "Ga", "third_percent": 32, "fourth": null, "fourth_percent": 0}, "nominal_atomic_percent": {"Ga": 13.45, "O": 57.98, "Sn": 9.24, "Zn": 19.33}, "method": "The learned potential PET-MAD-S 1.6 cooled 6 melts of about 101 atoms (starting temperature 3400 to 3500 K) at 74 to 78 K/ps, with its pressure corrected to DFT's, to 45% of their starting temperature, and then to 300 K in a few ps. r²SCAN+rVV10 then relaxed each glass's atoms and volume at 0 K. Springs kept the hot anions from pairing. So fast a quench leaves more disorder than a real glass has, and the composition may really crystallise or unmix. VASP then calculated the cells in r²SCAN+rVV10 at one k-point, without spin. A cell counts as relaxed if no force is over 0.15 eV/Å. A learned potential proposes how the ions follow a strain or a field, and directions in which it slides are pinned. That can leave one cell's modulus a fifth too high. The moduli are Voigt's averages, an upper bound. Neighbours are counted within 1.32 times the cation's usual distance to its three nearest anions, and their means are over the cations. The mean bond length averages each kind of bond's median. The formation energy is from the elements' crystals and molecules, whose runs had their own cutoff and k-meshes, with no correction. The electrons' responses are plain r²SCAN's. ε∞ is from our DFT code, by perturbation theory on a 3×3×3 mesh, with the cells as VASP had relaxed them. The ions' part of κ is VASP's, with Born charges from a finite field at one k-point. The spectrum is VASP's, of independent electrons on a 3×3×3 mesh, with the empty bands raised by HSE06's shift. Tauc's line is fitted where α is 30,000 to 200,000 per cm, and no gap is given where it ends well below the cells' lowest transitions. The index is at 633 nm, from our DFT code's ε∞, with that spectrum's dispersion.", "check_against_measurements": {"summary": "Against measurements on dense films and bulk glasses of oxides and oxynitrides, this method's mean error, and its root-mean-square error in a change, were: density 1% low and 5% (45 cases); Young's modulus 18% low and 21% (29 cases); index 1% high and 3% (34 cases); dielectric constant κ 3% low and 37% (76 cases); Tauc gap 13% low and 23% (31 cases, and 1 with no value). Over amorphous materials of all sorts, they were 1% high and 2% for 50 bond lengths, and 1% high and 13% for 53 coordination numbers. No formation energy or thermal conductivity was compared. Those cases had ε∞ from VASP's finite field at one k-point, so the index and κ with our DFT code's ε∞ haven't been compared with measurements.", "properties": {"density": {"bar": "met", "least_change_taken_as_resolved": "12%"}, "Young's modulus": {"bar": "missed, with an error in a change of 21% (23% among films), against a bar of 11% and 64% for predicting no change", "least_change_taken_as_resolved": "26%"}, "refractive index": {"bar": "missed, with an error in a change of 4.1% among films, against a bar of 3.5% and 19% for predicting no change", "least_change_taken_as_resolved": "7%"}, "dielectric constant κ": {"bar": "missed, with an error in a change of 37% (45% among films), against a bar of 15% and 90% for predicting no change", "least_change_taken_as_resolved": "57%"}, "mean bond length": {"bar": "missed, with an error in a change of 2.7% among films, against a bar of 2% and 22% for predicting no change", "least_change_taken_as_resolved": "4%"}, "mean coordination number": {"bar": "missed, with an error in a change of 13% (15% among films), against a bar of 10% and 69% for predicting no change", "least_change_taken_as_resolved": "17%"}}}, "density_g_per_cm3": {"mean": 5.802, "standard_error": 0.059, "cells": 6}, "youngs_modulus_gpa": {"mean": 107.479, "standard_error": 3.218, "cells": 6}, "refractive_index": {"mean": 2.056, "standard_error": 0.012, "cells": 4}, "static_dielectric_constant": {"mean": 14.469, "standard_error": 1.448, "cells": 4}, "mean_coordination": {"mean": 4.728, "standard_error": 0.051, "cells": 6}, "mean_bond_length_angstrom": {"mean": 1.984, "standard_error": 0.004, "cells": 6}, "formation_energy_ev_per_atom": {"mean": -1.762, "standard_error": 0.006, "cells": 6}, "reuss_lower_bound_on_youngs_modulus_gpa": 98.618, "neighbours": {"Ga": {"O": {"number": 4.598, "median_distance_angstrom": 1.898}}, "O": {"Ga": {"number": 1.077, "median_distance_angstrom": 1.898}, "Sn": {"number": 0.886, "median_distance_angstrom": 2.056}, "Zn": {"number": 1.469, "median_distance_angstrom": 2.004}}, "Sn": {"O": {"number": 5.636, "median_distance_angstrom": 2.056}}, "Zn": {"O": {"number": 4.393, "median_distance_angstrom": 2.004}}}, "notes_on_the_results": {"remarks": ["HSE06's highest filled and lowest empty levels at Γ, which may be a defect's, lie 2.42, 2.46, 2.79, 2.69 eV apart in the cells. It puts the six levels on each side of the gap 1.24 eV further apart, on average, than r²SCAN does.", "No Tauc gap is given, since the fitted line ends below the cells' lowest transitions.", "The cells' own indices are 2.049, 2.092, 2.041, 2.040, and those cells' mean density is 5.835 g/cm³."]}, "run_times": ["r²SCAN response to a field in our DFT code, 4 runs (98 to 102 atoms): 26 to 32 s each on one H100."]}